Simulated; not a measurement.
{"material": "amorphous La₅₉Ti₂₈Al₈Hf₅ oxide", "nominal_atomic_percent": {"Al": 3.0, "Hf": 1.88, "La": 22.14, "O": 62.48, "Ti": 10.51}, "how_its_cells_were_made": "The learned potential PET-MAD-S 1.6 cooled 6 melts of about 102 atoms (starting temperature 3600 to 4200 K) at 79 to 92 K/ps, with its pressure corrected to DFT's, to 45% of their starting temperature, and then to 300 K in a few ps. VASP, in r²SCAN+rVV10 without spin, then relaxed each glass's atoms and volume at 0 K. Springs kept the hot anions from pairing. So fast a quench leaves more disorder than a real glass has, and the composition may really crystallise or unmix.", "cell": "Number 1 of 6. One cell's values scatter about the glass's.", "atoms_in_the_cell": {"Al": 3, "Hf": 2, "La": 23, "O": 65, "Ti": 11}, "structure": {"method": "A learned potential's quench, last relaxed in r²SCAN+rVV10 by our DFT code.", "cubic_cell_side_angstrom": 11.417, "positions_angstrom": {"Al": [[4.25, 7.82, 1.92], [2.82, 3.26, 2.23], [5.18, 4.94, 1.12]], "Hf": [[3.14, 0.19, 2.66], [11.14, 3.8, 6.56]], "La": [[6.44, 6.68, 3.78], [8.49, 5.58, 0.34], [5.59, 0.23, 7.17], [8.21, 0.2, 9.68], [1.03, 0.21, 11.07], [11.37, 11.04, 4.07], [2.9, 1.9, 5.65], [3.76, 8.91, 5.13], [6.19, 3.43, 9.29], [4.77, 0.24, 11.01], [6.42, 10.9, 3.46], [2.51, 5.47, 4.48], [7.06, 8.8, 0.55], [10.57, 3.25, 10.05], [1.05, 5.97, 0.53], [2.18, 5.76, 8.16], [7.23, 2.37, 1.4], [8.53, 9.32, 6.03], [5.74, 8.06, 8.74], [8.29, 2.04, 5.79], [10.61, 8.71, 9.7], [10.9, 3.05, 2.4], [8.87, 6.06, 8.24]], "O": [[6.18, 8.69, 4.98], [5.44, 6.65, 1.36], [2.65, 7.68, 9.47], [4.76, 8.87, 10.95], [2.93, 10.57, 9.82], [2.73, 10.52, 0.99], [2.04, 9.76, 3.32], [5.29, 9.18, 2.31], [0.6, 10.77, 8.8], [4.98, 5.08, 4.99], [5.94, 4.24, 2.54], [11.4, 7.79, 2.21], [1.39, 2.15, 9.87], [7.34, 1.65, 7.95], [6.68, 1.59, 10.71], [10.08, 0.86, 11.29], [7.24, 11.27, 5.65], [9.83, 5.19, 2.85], [10.25, 3.18, 4.72], [10.53, 6.42, 10.66], [3.87, 7.15, 3.53], [10.77, 8.71, 4.76], [1.72, 3.88, 6.14], [9.21, 9.72, 11.22], [2.45, 1.87, 1.17], [7.55, 4.42, 4.57], [9.09, 9.61, 2.97], [3.83, 3.0, 3.67], [9.6, 10.5, 8.11], [8.53, 4.27, 9.62], [8.81, 7.0, 4.62], [9.2, 4.5, 6.56], [4.93, 0.71, 1.89], [1.54, 4.34, 2.82], [3.54, 4.34, 1.04], [4.14, 11.27, 4.46], [0.97, 9.04, 11.18], [10.74, 7.67, 7.47], [9.97, 0.11, 5.79], [9.7, 0.92, 2.67], [6.55, 5.51, 7.9], [1.23, 11.32, 6.4], [2.34, 4.9, 10.19], [6.24, 10.49, 9.23], [10.68, 2.01, 7.61], [1.66, 1.22, 3.64], [5.37, 2.47, 5.89], [6.36, 4.37, 11.4], [4.07, 4.3, 7.85], [4.11, 2.44, 10.3], [11.4, 10.53, 1.67], [3.37, 0.96, 7.77], [0.58, 3.77, 0.37], [7.45, 7.27, 10.32], [9.2, 3.4, 0.81], [8.22, 7.33, 2.03], [1.83, 7.41, 5.85], [11.23, 5.66, 5.32], [11.36, 4.76, 8.27], [6.86, 1.95, 3.74], [2.69, 7.83, 1.09], [7.61, 11.23, 1.21], [3.77, 9.81, 7.32], [4.28, 6.89, 7.02], [7.73, 8.14, 7.69]], "Ti": [[2.56, 3.17, 10.83], [9.66, 7.91, 3.08], [5.11, 5.32, 6.85], [1.23, 9.13, 1.73], [9.27, 5.05, 4.57], [9.49, 11.13, 1.28], [5.69, 3.33, 4.24], [10.96, 0.18, 7.37], [2.44, 10.87, 7.97], [2.93, 8.87, 10.73], [0.03, 7.41, 5.84]]}}, "density": {"method": "The volume that VASP's r²SCAN+rVV10 gave after the learned potential's quench.", "known_error": "It was 4% from the measured density (root mean square) in 45 oxide glasses and dense films.", "g_per_cm3": 5.8}, "thermal_conductivity": {"method": "Calculated by the harmonic theory of Allen and Feldman, in r²SCAN+rVV10 without spin, by our plane-wave PAW DFT code. That relaxed the cell's atoms again at its volume, to 0.003 eV/Å, and found its force constants by perturbation theory, at 500 eV and Γ. They were interpolated to 4×4×4 wavevectors, with the long-ranged forces of the Born charges. A mode's diffusivity sums its couplings to the others by the heat flux, and we gave that sum's delta function a Gaussian's standard deviation of 0.94 meV, which is four spacings of the lower half of the modes. The modes have Bose–Einstein statistics, and the structure is frozen at every temperature. Anharmonicity, the long free paths of sound waves, any electrons' heat and a film's interfaces are left out.", "known_error": "It usually reads low, and it failed its check on films. For about 55 bulk oxide glasses at room temperature, it gave a median 0.8 of the measured value, and 0.65 to 1.1 for eight in ten. About a quarter of those were measured as diffusivities, which we multiplied by our own heat capacities. For 19 oxide and nitride films the median was 0.8 too, but that range was 0.5 to 1.6, and it predicted the changes between one laboratory's films no better than assuming none. In–Zn and In–Ga–Zn oxides read 0.45 to 0.75, and no oxide of Hf or Zr could be checked. Other temperatures are nearly unchecked, and the cold values can be much lower still, as Si₃N₄'s was at 100 K.", "cautions": ["Some of these results are doubtful; see the notes after them."], "at_300_k_w_per_m_k": 0.809, "along_x_y_and_z_at_300_k_w_per_m_k": [0.81, 0.797, 0.82], "by_temperature_w_per_m_k": {"100 K": 0.426, "150 K": 0.577, "200 K": 0.684, "250 K": 0.758, "300 K": 0.809, "400 K": 0.871, "500 K": 0.905, "600 K": 0.925}, "notes_on_the_results": {"cautions": ["In this cell, some interpolated modes away from Γ are imaginary, and are left out."]}}, "dielectric_response": {"method": "Perturbation theory in r²SCAN+rVV10 by our DFT code, on a shifted 2×2×2 mesh, with the ions' part from the harmonic modes at Γ. One soft mode can dominate that part in a cell.", "known_error": "These weren't themselves checked against measurements. In 356 oxide cells both constants were a median 2% above those of a method in VASP, whose static constant erred by about 25% against measured oxides. That one was 1.6 to 1.8 times too high for five of nine films with much La or Zr, and only 0.4 to 0.6 of the four highest measured constants, those of Nb₂O₅, SrTa₂O₆, LaLuO₃ and a bismuth borate.", "electronic_dielectric_constant": 4.42, "static_dielectric_constant": 25.9, "mean_born_charges_e": {"Al": 2.83, "Hf": 4.74, "La": 4.21, "O": -2.52, "Ti": 4.47}}, "run_times": ["r²SCAN+rVV10 relaxation, perturbation theory with a field and Allen–Feldman sums in our DFT code (104 atoms): 733 s on 16 vCPUs (AMD EPYC)."]}